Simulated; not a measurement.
{"molecule": "TaH5", "what": "The cross section and rate for the ionisation of tantalum pentahydride by electrons, with its polarisability, in the gas", "formula": "H5Ta", "about": "Each species is calculated as one molecule in vacuum, in its lowest form found. Molecules are chosen to fill series, and some have never been made.", "series": ["The ions of MH5, in the gas", "The ions of TaX5, in the gas", "The ions of TaHₙ, in the gas", "The ions of TaH₅₋ₙFₙ, in the gas", "The ions of TaH₅₋ₙClₙ, in the gas"], "method": {"structure": "The lowest form found of the neutral, a singlet, from starts that the learned potential OrbMol-v2 proposed. It was relaxed in ωB97X-D3(BJ), in PySCF.", "cross_section": "The binary-encounter-Bethe (BEB) model of Kim and Rudd (Phys. Rev. A 50, 3954), a formula with no fitted constant, on the binding and kinetic energies of Hartree–Fock orbitals from PySCF 2.15.1. Those are in def2-TZVP. The level with the largest share (100%) of the orbital that ωB97X-D3(BJ)'s ion lacks is moved to ωB97M-V's vertical ionisation energy, as is any that lies above that, and the others keep Hartree–Fock's energies, which are often too deep. The rates depend strongly on those levels, so they're rougher than the peak. It's the total over all the ions that a collision gives, but leaves out excitation followed by autoionisation. Orbitals of like energies are listed together. Atoms beyond Ne have that basis uncontracted, and SBKJC core potentials, after Huo and Kim (Chem. Phys. Lett. 319, 576). Ionisation from those cores is left out.", "on_G₀W₀'s_levels": "The same sum, on ωB97X-D3(BJ)'s orbitals in that basis, with their binding energies from PySCF's G₀W₀ (density-fitted, by analytic continuation), and with no level moved. Each estimates a band of the photoelectron spectrum, without spin–orbit coupling, though beyond about 20 eV a real band often breaks up into satellites. Levels that DFT puts deeper than 40 eV only keep DFT's energies, and are marked so. A level's make-up is Löwdin's, in the free atoms' orbitals.", "dipole_and_polarisability": "ωB97M-V without its VV10 term, in PySCF, with all electrons in x2c-TZVPPall and diffuse functions. The polarisability is the electronic part alone, from the dipole in small static fields."}, "checks_against_measurements": ["On 1 measured peak cross section of a transition metal's compound, BEB on Hartree–Fock's levels is off by 0.30 Å² (2.0%), but that is too few to judge. BEB on G₀W₀'s levels is off by 9.7%.", "The rates, and the cross sections away from the peak, aren't checked.", "On 23 measured first photoelectron bands of transition metals' compounds (mostly closed shells), G₀W₀ is off by a mean of 0.25 eV (2.6%) and at most 0.7 eV, which passes the limit of 5% that was set beforehand. Their deeper levels aren't checked.", "On 16 measured polarisabilities (of hydrides, halides, three metallocenes and OsO4), ωB97M-V is off by a mean of 0.31 Å³ (3.6%), which passes the limit of 6% that was set beforehand, as do its trends. It had no case like this one, so this counts as unchecked."], "vertical_ionisation_energy_eV": {"ωB97M-V": 11.06, "PBE0-D3(BJ)": 10.85, "r²SCAN-D4": 10.73, "B2GP-PLYP-D3(BJ)": 11.07, "CCSD(T)": 11.06}, "Hartree–Fock_orbitals_[binding_eV,kinetic_eV,electrons]": [[12.0, 21.1, 4, "moved to the ionisation energy"], [12.5, 25.3, 2], [12.8, 20.1, 2], [14.8, 13.6, 2], [50.7, 46.7, 6], [89.7, 36.0, 2]], "BEB_cross_section_Å²": {"12 eV": 0.243, "15 eV": 1.46, "20 eV": 3.59, "30 eV": 5.97, "50 eV": 7.31, "70 eV": 7.38, "100 eV": 6.93, "200 eV": 5.26, "500 eV": 2.99, "1000 eV": 1.8}, "its_peak": {"eV": 62, "Å²": 7.42}, "BEB_rate_coefficient_for_Maxwellian_electrons_m³_per_s": {"kT = 2 eV": {"value": 2e-16, "with_the_methods'_highest_and_lowest_ionisation_energies": [2e-16, 2.3e-16]}, "kT = 3 eV": {"value": 1.8e-15, "with_the_methods'_highest_and_lowest_ionisation_energies": [1.8e-15, 2e-15]}, "kT = 5 eV": {"value": 1.2e-14, "with_the_methods'_highest_and_lowest_ionisation_energies": [1.2e-14, 1.3e-14]}, "kT = 10 eV": {"value": 6e-14, "with_the_methods'_highest_and_lowest_ionisation_energies": [6e-14, 6.3e-14]}}, "on_G₀W₀'s_levels": {"G₀W₀_levels_[binding_eV,kinetic_eV,electrons,make-up]": [[11.3, 22.1, 4, "66% H 1s, 30% Ta 5d"], [11.6, 26.1, 2, "60% Ta 5d, 38% H 1s"], [11.9, 21.0, 2, "68% H 1s, 28% Ta 5d"], [13.8, 13.7, 2, "60% H 1s, 37% Ta 6s"], [45.9, 46.6, 6, "98% Ta 5p", "DFT's"], [80.3, 36.5, 2, "97% Ta 5s", "DFT's"]], "BEB_cross_section_Å²": {"12 eV": 0.23, "15 eV": 1.7, "20 eV": 3.93, "30 eV": 6.35, "50 eV": 7.71, "70 eV": 7.78, "100 eV": 7.3, "200 eV": 5.53, "500 eV": 3.15, "1000 eV": 1.88}, "its_peak": {"eV": 62, "Å²": 7.82}, "BEB_rate_coefficient_for_Maxwellian_electrons_m³_per_s": {"kT = 2 eV": 2.2e-16, "kT = 3 eV": 2e-15, "kT = 5 eV": 1.3e-14, "kT = 10 eV": 6.4e-14}, "agreement": "Its first level, at 11.26 eV, is 1% above ωB97M-V's vertical ionisation energy without its spin–orbit shift. Its peak is 5% above that on Hartree–Fock's levels, and its rate at kT = 3 eV is 11% above theirs."}, "in_ωB97M-V": {"dipole_moment_D": 1.78, "mean_polarisability_Å³": 7.36}, "atoms_in_ωB97X-D3(BJ)_Å": "Ta 0.000 0.000 0.000; H 1.306 0.720 0.923; H -0.495 0.495 -1.608; H -0.595 1.626 0.280; H -0.901 -1.351 0.761; H 1.406 -0.410 -0.965", "run_times": ["ωB97X-D3(BJ) relaxations of a neutral species, with its vibrations, and its single points in four functionals and with spin–orbit coupling, and its ions at that structure, its Hartree–Fock orbitals and its dipole in small fields, in PySCF (6 atoms): 223 s on 4 vCPUs (AMD EPYC).", "ωB97X-D3(BJ) single points of a neutral and its cation, with the neutral's Hartree–Fock orbitals and G0W0 levels, in PySCF (6 atoms): 7 s on 4 vCPUs (AMD EPYC)."]}